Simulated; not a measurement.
{"formula": "RbAtF2", "space_group": "R-3m", "property": "refractive index and optical absorption", "method": {"name": "r²SCAN with spin–orbit coupling, by independent particles, with the shift that would give HSE06's gap without the coupling, and without excitons, local fields or phonons", "program": "dft", "known_error": "In our tests it missed 15 measured gaps of compounds of Tl, Pb or Bi by 0.4 eV on average, mostly too low, and eight refractive indices were 4% too high."}, "notes": ["Each transition is smeared by 0.1 eV, which limits how well an onset is placed.", "The remaining notes are on the crystal's structure and ground state.", "Nearly all the compounds of At from which the hull is built are copies of like elements' compounds, so a missing competing phase is likelier than usual.", "Spin–orbit coupling, left out unless a result names it, is strong in At. In our r²SCAN tests it raised four astatides' formation energies by 0.2 eV per At atom, lowered KAtF₄'s by as much, and narrowed the astatides' gaps by up to 0.9 eV.", "The gap of a halide in r²SCAN is typically 25 to 35% too narrow, by our tests.", "With spin–orbit coupling a gap in r²SCAN is usually too narrow, so it needn't be nearer the real one than the gap without."], "values": {"refractive_index_at_long_wavelengths": 1.63, "electronic_permittivity": 2.64, "refractive_index_at_589_nm": 1.67, "refractive_index_at_589_nm_by_polarisation": {"across c": 1.63, "along c": 1.74}, "birefringence_at_long_wavelengths": 0.117, "birefringence_at_589_nm": 0.106, "abbe_number": null, "onset_of_direct_absorption_at_1_per_μm_eV": 2.94, "onset_above_band_gap_eV": 0.77, "onset_of_direct_absorption_at_10_per_μm_eV": 6.26, "direct_absorption_at_589_nm_per_μm": 0, "efficiency_of_an_ideal_solar_cell_0.5_μm_thick_by_direct_absorption_percent": 7.1}, "structure": {"cell": {"a": 4.621, "c": 19.314}, "sites": [["Rb", "3a", 0, 0, 0], ["At", "3b", 0, 0, 0.5], ["F", "6c", 0, 0, 0.3864]], "relaxed_in": "r²SCAN", "starting_structure": "a guess, made by putting other elements into another crystal's structure, with its cell estimated from like compounds, by learned potentials and a fit to DFT's volumes"}, "ground_state": {"method": "r²SCAN", "program": "dft", "energy_above_hull_meV_per_atom": 64, "magnetic_order": "none"}, "notes_on_the_results": {"notes": ["Every transition is moved up by 0.83 eV, which without the coupling would make the least direct gap 2.78 eV, as in HSE06. The coupling narrows r²SCAN's least direct gap by 0.58 eV, to 1.37 eV, which the shift makes 2.20 eV. It narrows r²SCAN's band gap by 0.57 eV, and the same change turns the 2.75 eV in HSE06 into 2.18 eV.", "Direct absorption that is under 1 per μm, but can still matter in a thick piece, begins at the least direct gap of 2.20 eV.", "Some polarisation reaches 1 per μm at 2.73 eV, and at 6.22 eV all of them do, a spread of 3.49 eV. By axis, it is first reached at 2.73 eV across c and 6.22 eV along c.", "Up to 9 eV, the mean ε₂, smoothed by 0.1 eV, has a peak of 7.7 at 7.3 eV.", "The mean index rises by 0.0372 from 656 to 486 nm, for an Abbe number of 18.0, which doesn't count, since the crystal absorbs at or near those wavelengths.", "Sunlight (AM1.5G) offers 11.0 mA/cm² above the band gap of 2.18 eV, of which a film 500 nm thick on a mirror, with no reflection at its front, absorbs 4.2. With only the radiative loss of a perfect absorber with that gap, a film's efficiency would be 7.1%.", "Without the coupling, by the same functional and shift, absorption would reach 1 per μm at 5.00 eV, which is 2.25 eV above its band gap of 2.75 eV; the spread between polarisations would be 1.16 eV; the index at 589 nm would be 1.65; the Abbe number would be 30.4; a film's efficiency would be 0.4%."]}, "run_times": {"this_property": ["r²SCAN single point (4 atoms, 108 k-points): 5 s on 4 vCPUs (Intel Xeon).", "HSE06 single point with band energies (4 atoms, 108 k-points, bands at 2 k-points): 12 s on 16 vCPUs (AMD EPYC).", "r²SCAN+SOC single point with band energies (4 atoms, 108 k-points, with a search for the band edges over many further k-points): 17 s on 16 vCPUs (Intel Xeon).", "r²SCAN+SOC single point with independent-particle optics (4 atoms, 196 k-points, 24,500-point k-mesh for the optics, 44 empty bands): 16 min on 32 vCPUs (Intel Xeon).", "r²SCAN single point with independent-particle optics (4 atoms, 196 k-points, 24,500-point k-mesh for the optics, 22 empty bands): 84 s on 16 vCPUs (AMD EPYC).", "r²SCAN single point with independent-particle optics (4 atoms, 196 k-points, 22 empty bands, k·p interpolation between the k-points): 49 s on 4 vCPUs (Intel Xeon).", "Together these used 9.3 vCPU-hours."]}}